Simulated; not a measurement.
{"subject": "A step of wet etching: the Si–Si bond of SiH(SiH₃)₂–SiH₃, attacked in water by H₂SO₅, as an oxidant, with 3 further water molecules", "context": "The cluster is a free molecule that stands for one site of silicon, with no lattice to hold it. The etchant is met in sulfuric acid with H₂O₂. Clusters and etchants are crossed systematically, so this needn't be a workable etch, and one step's rate isn't a film's etch rate.", "cluster_smiles": "[SiH3][SiH:1]([SiH3])[SiH3:2]", "etchant_smiles": "[OH:3][O:4]S(O)(=O)=O", "numbered_atoms": "1 is the centre, 2 leaves it, and 3 or an atom like it attacks, and parts from 4. Protons on N, O, S and halogens are free to move, so the names are of the starting forms.", "total_charge": 0, "method": {"search": "A learned potential (OrbMol-v2), with a correction for the solvent that we fitted to DFT, searched at random for the complexes, intermediates and saddles, with protons passing directly or by way of the other molecules. It kept only paths on which the named etchant breaks the named bond, though a water may bind the centre too, and which leave the cluster's other bonds whole. So an attack by another of the molecules, on another bond or on a capping group may be faster. Most of that search ran on a quicker network that we taught to copy the potential, which then refined the lowest. A further search sought only a 1,2-shift, in which the oxidant's O binds one end of the bond, and the other end moves on to it as the oxidant splits. All structures are closed shells, so no path by way of radicals, or of the solid's own electrons and holes, was searched.", "structures_and_vibrations": "B3LYP-D4 in PySCF, in a C-PCM continuum of water with SMD's radii (but at least 2 Å for metals), then converged the lowest candidates, followed each saddle downhill to both its ends by relaxations in short steps, and gave the vibrations, by differences of its forces. Its basis is def2-SVP on H to F, and def2-TZVP on heavier atoms without the main groups' f functions, with diffuse functions on N, chalcogens and halogens. Every structure, vibration and energy here is from DFT or beyond. ", "energies": "Final energies are single points by PySCF, in the def2-TZVPD basis with density fitting, in SMD's continuum of water at 25 °C, with SMD18's radii for Br and I and at least 2 Å for each metal. Elements past Kr have def2's scalar-relativistic core potentials, and there is no other relativity, no spin–orbit coupling and no counterpoise correction. The second continuum is C-PCM, with 1.2 times the van der Waals radii (1.32 Å for H, and at least 2.4 Å for metals) and no surface tensions. The values in a vacuum are on the same structures. There most ions with two or more negative charges don't bind their last electrons, which only the basis holds in. CCSD(T) is a composite estimate of its basis limit in a vacuum, with ωB97M-V's solvation energy added: Hartree–Fock in quadruple zeta, MP2's correlation extrapolated from triple and quadruple zeta (both by PySCF), and Psi4's DLPNO-CCSD(T) less its local MP2 in triple zeta, with its normal cut-offs, but for a tight one on pairs and looser ones on triples. The bases are jun-cc-pV(n+d)Z for H, B to F and Al to Cl, cc-pwCVnZ for the d block, and aug-cc-pwCVnZ less its highest diffuse shell for the heavier p block, with core potentials from Cu on. The d block's outer cores and the heavier p block's d shells are correlated, and other cores are frozen. On 14 small reactions of ours, the local approximation was 0.014 eV (0.6% of their mean size) from canonical CCSD(T) on average, and at most 0.04 eV (3%), and bound every complex a little too weakly.", "charges_and_bond_orders": "Charges, Wiberg's bond orders (both in intrinsic atomic orbitals) and frontier levels are ωB97M-V's in SMD. Atoms are numbered by their lines in that point's own structure, and angles are in degrees.", "free_energies": "A free energy adds to each method's energy the zero-point and thermal terms of a rigid rotor and harmonic oscillator, with Grimme's free-rotor entropy for soft modes, at 1 mol/L. Each state is the lowest arrangement that was found for it, with no symmetry number or entropy of conformers, so values are for one bond. Changes of conformer and of hydrogen bonds, the moves of protons away from an intermediate's centre or within the reactants' and products' complexes, and a metal's uptake of water are all taken to be fast.", "barriers_and_rates": "The barrier is the largest rise in free energy along the path, from the separate reactants, their complex, or any intermediate that is reached before that rise's top. B3LYP-D4, with estimated thermal terms, judges which minima off the path are so reached. But where such a minimum seemed deep enough to raise the barrier, and its way in lay within about 30 kJ/mol of that top, ωB97M-V at 25 °C settles it for all methods. Every method's barrier is along the path that is lowest by ωB97M-V, which needn't be its own lowest. Rates are Eyring's, with no tunnelling or recrossing. The continuum is that of pure water at 25 °C at every temperature, which is a rough stand-in for a hot or concentrated bath, and its own entropy is counted in the energy. Bringing molecules together costs a gas's entropy here, so a barrier from the separate reactants probably grows too fast with temperature, by roughly 15 kJ/mol in 100 K, and these rates give no reliable activation energy."}, "known_errors": "These calculations missed their check against measurements, in every method. On 31 measured rates of molecules in water, ωB97M-V's barriers are 13 kJ/mol (17%) off on average, which is over a hundredfold in rate. It orders 49 of 53 clearly different pairs of molecules' rates rightly, but its differences are about as far off as the measured ones are large. Against 19 etch rates of Si, Ge and their compounds, each taken as one site's barrier, it's 27 kJ/mol (30%) off, and orders only 16 of 21 clear pairs rightly, so it doesn't predict selectivities. Its 22 activation energies are 30 kJ/mol (51%) too low on average. No molecule tested an oxidation, fluoride's attack on Si, or any bond of Si or Ge but Si–O, and nothing tested HfO₂, ZrO₂, a low-k film or any III–V compound but AlN. For Si–Si and Si–H bonds, ωB97M-V's barriers are 4 kJ/mol (5%) off on average against five etch rates of silicon, in baths with no oxidant. In our oxidations by peroxides, ωB97M-V is on average 14 kJ/mol (about 12% of the barrier) above CCSD(T) at 100 highest saddles whose O–O is over 1.7 Å, by up to 49, but on average level with it at 292 shorter ones. So a barrier with a long O–O is probably too high, and its choice between two mechanisms with unlike O–O lengths is unreliable. The products' complex is the lowest oxidised form that was found, which may lie further steps beyond the last saddle. In our own tests, three new searches in place of the one, with an earlier and less thorough way of following them up, moved 102 barriers by 4 kJ/mol (6%) on average, 13 of them by over 10, and by at most 26. Converging and vibrating the structures again in a triple-zeta basis on every atom moved 21 smaller cases' barriers by 1.2 kJ/mol (1.4%) on average, and by at most 4. The forces leave out the grid's response. Adding it, on a finer grid, moved 34 structures' free energies by 0.3 kJ/mol on average (0.4% of a typical barrier), and by at most 3.", "separate_reactants": {"about": "The zero of every level is the cluster alone at 1 mol/L, and the etchant together with its waters at 1 mol/L, each in the continuum. That leaves out the coming together of HSO₅⁻ and H₃O⁺ from a dilute bath, whose free energy is +20 kJ/mol by ωB97M-V at 1 mol/L, from three waters round each.", "cluster": {"centre": "Si2", "centre's_charge": -0.0, "centre's_neighbours": [{"atoms": "Si2–Si4", "group": "SiH₃, which leaves", "length_ang": 2.346, "bond_order": 1.0, "charge": 0.41}, {"atoms": "Si2–Si1", "group": "SiH₃", "length_ang": 2.346, "bond_order": 1.0, "charge": 0.41, "angle_from_the_leaving_atom": 110}, {"atoms": "Si2–Si3", "group": "SiH₃", "length_ang": 2.346, "bond_order": 1.0, "charge": 0.41, "angle_from_the_leaving_atom": 110}, {"atoms": "Si2–H8", "group": "H", "length_ang": 1.491, "bond_order": 0.96, "charge": -0.09, "angle_from_the_leaving_atom": 109}], "highest_filled_eV": -9.767, "lowest_empty_eV": 1.078}, "etchant_with_its_waters": {"molecules": "HSO₅⁻ + H₃O⁺ + 2 H₂O", "highest_filled_eV": -10.793}}, "mechanism": "oxidation in one step", "lowest_path_found": [{"point": "the reactants' complex", "molecules": "HSO₅⁻ + Si₄H₁₀ + H₃O⁺ + 2 H₂O", "free_energy_at_25_C_kJ_per_mol": {"ωB97M-V": 34.3, "PBE0-D3(BJ)": 37.5, "r²SCAN-D4": 38.2, "LC-ωPBE-D3(BJ)": 34.5, "ωB97M-V in C-PCM": 38.3}, "energy_without_thermal_terms_by_ωB97M-V_kJ_per_mol": -23.2, "centre": "Si2", "centre's_charge": -0.01, "centre's_neighbours": [{"atoms": "Si2–Si4", "group": "SiH₃, which leaves", "length_ang": 2.351, "bond_order": 1.0, "charge": 0.41}, {"atoms": "Si2–Si1", "group": "SiH₃", "length_ang": 2.351, "bond_order": 1.0, "charge": 0.42, "angle_from_the_leaving_atom": 113}, {"atoms": "Si2–Si3", "group": "SiH₃", "length_ang": 2.355, "bond_order": 1.0, "charge": 0.42, "angle_from_the_leaving_atom": 111}, {"atoms": "Si2–H17", "group": "H", "length_ang": 1.493, "bond_order": 0.96, "charge": -0.1, "angle_from_the_leaving_atom": 107}]}, {"point": "saddle 1", "what": "Between the two ends of its descents, Si2–O5 forms, Si4–O5 forms, Si2–Si4 breaks, O5–O6 breaks, H24 moves from O5 to O12 and H26 moves from O11 to O10.", "unstable_mode_per_cm": "576i", "that_mode_mostly_changes": ["O5–O6", "Si4–O5", "Si2–O5"], "free_energy_at_25_C_kJ_per_mol": {"ωB97M-V": 136.0, "PBE0-D3(BJ)": 114.6, "r²SCAN-D4": 81.7, "LC-ωPBE-D3(BJ)": 155.6, "ωB97M-V in C-PCM": 143.9}, "energy_without_thermal_terms_by_ωB97M-V_kJ_per_mol": 85.6, "centre": "Si2", "centre's_charge": 0.03, "centre's_neighbours": [{"atoms": "Si2–Si4", "group": "SiH₃(O), which leaves", "length_ang": 2.464, "bond_order": 0.74, "charge": 0.57}, {"atoms": "Si2–Si1", "group": "SiH₃", "length_ang": 2.349, "bond_order": 0.99, "charge": 0.41, "angle_from_the_leaving_atom": 103}, {"atoms": "Si2–Si3", "group": "SiH₃", "length_ang": 2.343, "bond_order": 0.99, "charge": 0.42, "angle_from_the_leaving_atom": 127}, {"atoms": "Si2–O5", "group": "OH(O)(Si)", "length_ang": 2.652, "bond_order": 0.15, "charge": -0.41, "hydrogen_bonds_accepted": 0, "angle_from_the_leaving_atom": 47}, {"atoms": "Si2–H17", "group": "H", "length_ang": 1.493, "bond_order": 0.95, "charge": -0.08, "angle_from_the_leaving_atom": 96}], "other_changing_bonds": [{"atoms": "Si4–O5", "length_ang": 2.055, "bond_order": 0.29}, {"atoms": "O5–O6", "length_ang": 1.704, "bond_order": 0.69}, {"atoms": "O10–H26", "length_ang": 1.549, "bond_order": 0.17}, {"atoms": "O11–H26", "length_ang": 1.022, "bond_order": 0.65}]}, {"point": "the products' complex", "molecules": "Si₄H₁₀O + HSO₄⁻ + H₃O⁺ + 2 H₂O", "free_energy_at_25_C_kJ_per_mol": {"ωB97M-V": -458.6, "PBE0-D3(BJ)": -435.6, "r²SCAN-D4": -438.6, "LC-ωPBE-D3(BJ)": -456.8, "ωB97M-V in C-PCM": -456.1}, "energy_without_thermal_terms_by_ωB97M-V_kJ_per_mol": -517.5, "centre": "Si2", "centre's_charge": 0.63, "centre's_neighbours": [{"atoms": "Si2–Si4", "group": "SiH₃(O), which leaves", "length_ang": 3.097, "bond_order": 0, "charge": 1.01}, {"atoms": "Si2–Si1", "group": "SiH₃", "length_ang": 2.358, "bond_order": 0.96, "charge": 0.37}, {"atoms": "Si2–Si3", "group": "SiH₃", "length_ang": 2.35, "bond_order": 0.98, "charge": 0.39}, {"atoms": "Si2–O5", "group": "O(Si)", "length_ang": 1.688, "bond_order": 0.69, "charge": -0.98, "hydrogen_bonds_accepted": 1}, {"atoms": "Si2–H17", "group": "H", "length_ang": 1.491, "bond_order": 0.92, "charge": -0.14}]}], "barrier": {"at_25_C_kJ_per_mol": {"ωB97M-V": 136.0, "PBE0-D3(BJ)": 114.6, "r²SCAN-D4": 81.7, "LC-ωPBE-D3(BJ)": 155.6, "ωB97M-V in C-PCM": 143.9}, "range_over_the_methods_kJ_per_mol": 73.9, "that_range_as_percent_of_ωB97M-V's_barrier": 54, "by_ωB97M-V_it_runs": "from the separate reactants to saddle 1", "its_parts_by_ωB97M-V_kJ_per_mol": {"energy_in_a_vacuum": 109.8, "the_continuum": -24.1, "zero_point_energy": 0.2, "thermal_enthalpy": 2.8, "minus_T_times_entropy": 47.4}, "the_same_rise_by_the_structures'_B3LYP-D4_kJ_per_mol": 109.5}, "rates": [{"celsius": 25, "barrier_by_ωB97M-V_kJ_per_mol": 136.0, "log10_of_the_rate_per_second_with_1_mol_per_L_of_etchant_with_its_parts_together": {"ωB97M-V": -11.0, "PBE0-D3(BJ)": -7.3, "r²SCAN-D4": -1.5, "LC-ωPBE-D3(BJ)": -14.5, "ωB97M-V in C-PCM": -12.4}}, {"celsius": 80, "barrier_by_ωB97M-V_kJ_per_mol": 145.5, "log10_of_the_rate_per_second_with_1_mol_per_L_of_etchant_with_its_parts_together": {"ωB97M-V": -8.7, "PBE0-D3(BJ)": -5.5, "r²SCAN-D4": -0.6, "LC-ωPBE-D3(BJ)": -11.6, "ωB97M-V in C-PCM": -9.8}}, {"celsius": 130, "barrier_by_ωB97M-V_kJ_per_mol": 154.2, "log10_of_the_rate_per_second_with_1_mol_per_L_of_etchant_with_its_parts_together": {"ωB97M-V": -7.1, "PBE0-D3(BJ)": -4.3, "r²SCAN-D4": 0.0, "LC-ωPBE-D3(BJ)": -9.6, "ωB97M-V in C-PCM": -8.1}}], "net_reaction": {"about": "That bond's reaction with the neutral reagent, between separate molecules in the continuum with no explicit water, each at 1 mol/L but for water, which is pure. The path's own products may differ from these, as by taking up water. Against eight measured equilibria, ωB97M-V's net reactions are 28 kJ/mol (109%) too favourable for the four in which HF replaces a borate's OH, and 6 (47%) off on average for the rest.", "smiles": "O=S(=O)(O)OO + [SiH3][SiH]([SiH3])[SiH3] >> O=S(=O)(O)O + [SiH3]O[SiH]([SiH3])[SiH3]", "free_energy_at_25_C_kJ_per_mol": {"ωB97M-V": -500.1, "PBE0-D3(BJ)": -473.7, "r²SCAN-D4": -479.2, "LC-ωPBE-D3(BJ)": -492.9, "CCSD(T)": -505.6, "ωB97M-V in C-PCM": -501.2}, "energy_without_thermal_terms_by_ωB97M-V_kJ_per_mol": -503.6}, "other_saddles_or_held_points": {"about": "These are the structures' own B3LYP-D4 energies, with no thermal terms, above the reactants' complex. None is on the paths above.", "list": [{"between": ["the reactants' complex", "the products' complex"], "is_a_saddle": true, "energy_kJ_per_mol": 115.7, "changing_bonds_ang": ["Si–Si 2.41", "Si–O 1.93", "Si–O 2.65", "O–O 1.61", "O–H 1.48", "O–H 1.31", "O–H 1.05", "O–H 1.06", "O–H 1.45", "O–H 1.12"]}]}, "starts_in_the_search": 14761, "series": ["Si–SiH₃, with H or SiH₃ on the centre, in which what changes is the number of SiH₃ groups on the centre", "SiH–SiH₃, with SiH₃ or GeH₃ on the centre, in which what changes is the number of GeH₃ groups on the centre", "MH with three M′H₃ groups, one of which leaves, in which what changes is the elements M and M′", "SiH–SiH₃, with SiH₃ or OSiH₃ on the centre, in which what changes is the number of OSiH₃ groups on the centre", "SiH(SiH₃)₂–SiH₃ with each etchant"], "structures_ang": {"the separate cluster": ["Si -0.854 -2.035 -0.219", "Si -0.554 0.232 0.304", "Si -0.176 1.452 -1.663", "Si 1.281 0.477 1.745", "H 0.366 -2.557 -0.890", "H -1.093 -2.835 1.012", "H -2.010 -2.222 -1.136", "H -1.780 0.748 0.977", "H 1.048 0.942 -2.337", "H 0.017 2.896 -1.365", "H -1.322 1.314 -2.602", "H 1.491 1.907 2.096", "H 1.077 -0.292 3.001", "H 2.510 -0.028 1.078"], "the reactants' complex": ["Si 2.869 0.353 1.793", "Si 2.367 1.477 -0.211", "Si 0.961 3.328 0.166", "Si 1.455 0.059 -1.849", "O -0.772 0.631 1.488", "O -0.124 -0.523 0.928", "S -0.579 -1.910 1.723", "O -0.064 -1.824 3.067", "O -2.043 -1.929 1.663", "O 0.067 -2.874 0.850", "O -2.457 1.012 -0.640", "O -1.222 -2.991 -1.757", "O -3.030 -1.517 -0.737", "H 4.204 0.804 2.276", "H 1.882 0.655 2.856", "H 2.937 -1.117 1.591", "H 3.656 1.996 -0.755", "H 0.756 3.567 1.619", "H -0.365 3.134 -0.472", "H 1.568 4.557 -0.416", "H -0.016 0.218 -1.963", "H 1.760 -1.367 -1.568", "H 2.045 0.396 -3.175", "H -1.437 0.835 0.778", "H -1.930 1.395 -1.362", "H -0.624 -3.041 -0.982", "H -2.338 -2.055 -1.287", "H -0.685 -2.625 -2.478", "H -3.222 1.601 -0.532", "H -2.785 -1.721 0.219", "H -2.834 -0.524 -0.835"], "saddle 1": ["Si -2.014 -3.113 -1.531", "Si -1.766 -2.009 0.527", "Si -2.696 0.141 0.459", "Si 0.519 -2.622 1.213", "O 0.433 -0.588 0.941", "O 1.710 0.497 1.254", "S 1.169 1.652 2.217", "O 2.395 2.400 2.454", "O 0.585 1.039 3.394", "O 0.171 2.410 1.438", "O 0.498 2.579 -1.105", "O 0.612 0.015 -1.653", "O 2.829 3.576 -1.437", "H -1.380 -2.289 -2.595", "H -3.454 -3.287 -1.861", "H -1.359 -4.446 -1.503", "H -2.462 -2.767 1.609", "H -2.041 0.968 -0.583", "H -4.144 0.032 0.132", "H -2.561 0.804 1.779", "H 0.057 -4.062 1.243", "H 1.647 -2.675 0.255", "H 0.905 -2.351 2.616", "H 0.460 -0.407 -0.054", "H 2.815 4.543 -1.535", "H 0.348 2.548 -0.095", "H 0.538 1.617 -1.406", "H -0.065 -0.327 -2.262", "H 1.464 -0.285 -2.013", "H 1.429 2.994 -1.256", "H 3.360 3.412 -0.640"], "the products' complex": ["Si 1.212 1.642 -1.066", "Si 0.718 2.009 1.210", "Si 2.357 1.167 2.669", "Si -2.364 1.728 1.304", "O -0.774 1.329 1.607", "O -0.382 -1.158 2.516", "S -0.322 -1.952 1.127", "O 0.040 -3.297 1.520", "O -1.661 -1.841 0.540", "O 0.688 -1.264 0.318", "O -0.462 -1.677 -3.484", "O -2.190 -0.819 -1.904", "O 1.549 -2.186 -2.079", "H 0.020 1.106 -1.769", "H 2.348 0.701 -1.230", "H 1.591 2.932 -1.705", "H 0.583 3.474 1.451", "H 1.853 1.161 4.068", "H 3.535 2.073 2.588", "H 2.787 -0.203 2.301", "H -2.630 3.087 1.831", "H -3.198 0.723 1.993", "H -2.608 1.704 -0.157", "H -0.593 -0.205 2.323", "H -1.204 -1.313 -2.817", "H 0.403 -1.902 -2.921", "H -0.789 -2.503 -3.882", "H -2.125 0.148 -1.845", "H -1.983 -1.154 -0.994", "H 1.295 -1.870 -1.175", "H 2.308 -1.641 -2.341"]}, "run_times": ["search by a learned potential (OrbMol-v2) plus a model of solvation, 3 runs (31 atoms): 345 to 682 s each on 32 vCPUs (AMD EPYC, Intel Xeon).", "convergence of saddles, with the descents to their ends, by B3LYP-D4 in C-PCM water, in PySCF, 3 runs (31 atoms): 1,095 to 1,338 s each on 16 vCPUs (AMD EPYC).", "relaxation of the lowest candidates by B3LYP-D4 in C-PCM water, in PySCF, 2 runs (31 atoms): 877 to 878 s each on 16 vCPUs (AMD EPYC).", "vibrations by B3LYP-D4 in C-PCM water, in PySCF, 4 runs (31 atoms): 921 to 1,296 s each on 32 vCPUs (AMD EPYC, Intel Xeon).", "def2-TZVPD single points in PySCF, in four functionals in SMD water, and in ωB97M-V also in C-PCM and a vacuum, 5 runs (31 atoms): 725 to 1,245 s each on 8 vCPUs (AMD EPYC, Intel Xeon).", "search by a learned potential (OrbMol-v2) plus a model of solvation, 5 runs (14 to 17 atoms): 27 to 750 s each on 16 vCPUs (AMD EPYC, Intel Xeon).", "relaxation of the lowest candidates by B3LYP-D4 in C-PCM water, in PySCF, 4 runs (7 to 15 atoms): 34 to 197 s each on 4 vCPUs (AMD EPYC).", "vibrations by B3LYP-D4 in C-PCM water, in PySCF, 4 runs (14 to 17 atoms): 98 to 281 s each on 16 vCPUs (AMD EPYC, Intel Xeon).", "relaxation of the lowest candidates by B3LYP-D4 in C-PCM water, in PySCF, 2 runs (17 atoms): 199 to 1,300 s each on 8 vCPUs (AMD EPYC).", "def2-TZVPD single points in PySCF, in four functionals in SMD water, and in ωB97M-V also in C-PCM and a vacuum, 6 runs (7 to 17 atoms): 83 to 347 s each on 4 vCPUs (AMD EPYC).", "search by a learned potential (OrbMol-v2) plus a model of solvation, 2 runs (7 to 8 atoms): 141 to 193 s each on 4 vCPUs (AMD EPYC).", "vibrations by B3LYP-D4 in C-PCM water, in PySCF, 2 runs (7 to 8 atoms): 86 to 151 s each on 4 vCPUs (AMD EPYC)."]}